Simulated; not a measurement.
{"formula": "RuIn3", "space_group": "P4_2/mnm", "property": "relaxed structure and ground state", "method": {"name": "r²SCANh", "program": "dft", "in_general": "The crystal is relaxed with density functional theory in a plane-wave PAW code, using r²SCANh, a hybrid of r²SCAN with a tenth of exact exchange, with spin. DFT starts from a learned potential's guess (PET-MAD or PET-OMat) where that lies near the starting structure, and from the starting structure too where the guess goes far. A few collinear magnetic orders are tried wherever a moment survives, and the relaxation keeps the starting symmetry unless such an order lowers it. All this is at 0 K, for perfectly ordered crystals, without zero-point energy, spin–orbit coupling, a Hubbard U or long-range dispersion forces. Here r²SCAN relaxes each crystal first and searches its magnetic orders. r²SCANh then relaxes it again on a coarser k-mesh, and its energy is corrected to the usual mesh by the change that r²SCAN shows between the two. That leaves an error of about 2 meV per atom in an insulator, and up to 20 in a metal. Where both functionals give a crystal no moments and a gap of over 0.15 eV, and r²SCAN shows that the coarser mesh displaces its structure, that is corrected in the same way."}, "values": {"volume_Å3_per_atom": 22.28, "density_g_per_cm3": 8.3, "formation_energy_eV_per_atom": -0.31, "band_gap_eV": 0.74, "least_direct_gap_eV": 1.21, "magnetic_order": "none"}, "structure": {"cell": {"a": 7.002, "c": 7.27}, "sites": [["Ru", "4f", 0.1562, 0.1562, 0], ["In", "4c", 0, 0.5, 0], ["In", "8j", 0.3451, 0.3451, 0.2638]], "relaxed_in": "r²SCANh", "starting_structure": "a calculated one from the Materials Project", "before_relaxation": {"space_group": "P4_2/mnm", "cell": {"a": 7.029, "c": 7.314}, "sites": [["Ru", "4f", 0.1559, 0.1559, 0], ["In", "4c", 0, 0.5, 0], ["In", "8j", 0.3447, 0.3447, 0.2635]]}}, "notes_on_the_results": {"notes": ["Relaxed RuIn₃: space group P4_2/mnm, 16 atoms in the primitive cell, 22.28 Å³ per atom, 8.30 g/cm³", "Neighbours: Ru has 8 In (2 at 2.64, 2 at 2.68 and 4 at 2.77 Å) and 1 Ru at 3.09 Å. In1 has 2 Ru at 2.64 Å (180° apart) and 8 In (4 at 3.16 and 4 at 3.27 Å). In2 has 3 Ru (1 at 2.68 and 2 at 2.77 Å) and 6 In at 3.07 to 3.43 Å.", "Formation energy: −0.310 eV per atom, from hcp Ru (space group P6_3/mmc) and tetragonal In (space group I4/mmm).", "Magnetism: no moments. No lower state with moments came from a search in r²SCAN, or from a start with high spins in r²SCANh.", "r²SCAN had relaxed the crystal to 22.50 Å³ per atom.", "Band gap (r²SCANh): 0.74 eV, indirect, from a point near k = (0.46, 0.42, 0.5) to a point near k = (0, 0, 0.4). The least direct gap is 1.21 eV, at a point near k = (0.4, 0.4, 0). On this structure r²SCAN's gap is 0.38 eV, and its least direct gap is 0.77 eV. Here k is in the reciprocal axes of the conventional cell."]}, "run_times": {"this_calculation": ["r²SCAN single point, 5 runs (16 atoms): from 5 s (3×3×3 k-mesh) to 16 s (36 k-points, spin-polarised) on 4 vCPUs (AMD EPYC), summing to 64 s.", "r²SCAN relaxation (16 atoms, 48 k-points, 4 steps): 18 s on 4 vCPUs (AMD EPYC).", "r²SCANh single point, 3 runs (16 atoms): from 31 s (54 k-points) to 63 s (3×3×3 k-mesh, spin-polarised) on 16 vCPUs (Intel Xeon), summing to 2.1 min.", "r²SCANh single point (16 atoms, 3×3×3 k-mesh, spin-polarised): 4.0 min on 16 vCPUs (AMD EPYC).", "r²SCANh relaxation (16 atoms, 3×3×3 k-mesh, 4 steps): 56 s on 16 vCPUs (Intel Xeon).", "r²SCAN single point with band energies, 2 runs (16 atoms, 5×5×5 k-mesh): 6 s (bands at 34 k-points) and 9 s (bands at 59 k-points) on 16 vCPUs (AMD EPYC).", "r²SCAN single point with band energies (16 atoms, 5×5×5 k-mesh, bands at 20 k-points): 12 s on 4 vCPUs (AMD EPYC).", "r²SCANh single point with band energies (16 atoms, 54 k-points, bands at 7 k-points): 49 s on 16 vCPUs (AMD EPYC).", "Together these used 2.3 vCPU-hours."]}}